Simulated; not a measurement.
{"material": "amorphous SiO₂/largely crystalline HfO₂ with an oxide layer of Mg, at 3.6×10¹⁴ cations/cm²", "family": "thinner and thicker dipole layers between amorphous silica and largely crystalline hafnia", "design": {"dopant": "Mg", "codopant": null, "share": 50, "cations": 4}, "added_cations_1e14_per_cm2": {"Mg": 3.63}, "method": "Learned potentials made this structure. NEP89 quenched the two films, and PET-MAD relaxed them, and then, with every mass set to 25 u, melted the middle of the stack at 5000 K, held it at 3200 K for 4.5 ps, cooled it to 1400 K in 9 ps and then to 100 K, and relaxed it. r²SCAN at 500 eV (PAW, Γ point, dipole correction) then relaxed it for up to 12 steps, towards 0.12 eV/Å. Atoms tagged 0 stayed where the potentials put them, and those tagged 2 moved as one body. The undoped stacks' and crystalline oxides' values were calculated beforehand in the DFT code, with the same PAW files. A threshold shift is the vacuum step of a blank, which is the same stack with a layer of HfO₂, less this stack's. The blank's layer has as many cations as this one. What HSE06 adds to the blank is taken from a blank with eight. No cell was tested for whether bonds still join the silica to the hafnia.", "check_against_measurements": "At this dose the method failed its check. With La, Al and Y, mean shifts from the blank were 0.165 V off, where predicting no shift gives 0.166, though the three came out in the measured order. From the stack with no layer, which wasn't the check's zero, they were 0.05 V off. The measured values were interpolated or scaled from other doses, and the other elements and quantities are unchecked at this one. Measured with Mg alone, in other stacks: −0.2 V (Ritzenthaler et al., ICICDT 2015) and −0.5 V (Sato et al., VLSI Symposium 2008), both at unknown doses.", "limits": "There is no silicon channel, gate metal or fixed charge, and the layer was put at the interface by hand. The potentials have no explicit long-range electrostatics. PET-MAD's energies favour large dipoles more than r²SCAN's do, so it probably exaggerates differences between layers. The slab's free faces can set its gap. The melt's height is fixed by an assumed volume for each oxide, which the added thickness mostly repeats.", "note": "This is one small glass. Its step scatters from glass to glass by 0.6 to 1.2 V, depending on the layer, so only the mean of many is a prediction. A state's shares are as the DFT code divides it among the atoms, and another division would give other shares.", "zero_of_the_shifts": "The blank only adds HfO₂ to HfO₂, which should shift nothing, yet its vacuum step lies 0.21 ± 0.05 V from that of the stack with no layer, for an unknown cause. So the zero of these shifts is unsure by about that much, and those from the blank were mostly more negative than the measured ones.", "threshold_shift_of_all_cells_V": {"mean": -0.235, "standard_error": 0.078, "cells": 127, "mean_from_the_stack_with_no_layer": -0.021}, "r2SCAN": {"vacuum_step_hafnia_less_silica_eV": -2.141, "slab_gap_eV": 3.814, "highest_filled_state_shares": {"Si": 0.04, "O": 0.94, "Hf": 0.0, "Mg": 0.02}, "lowest_empty_state_shares": {"Si": 0.0, "O": 0.39, "Hf": 0.61, "Mg": 0.0}, "threshold_shift_V": 1.21, "largest_force_left_eV_per_angstrom": 0.627, "dopants": {"Mg": {"effective_coordination_number": 4.09, "oxygen_bond_angstrom": 1.995, "share_of_its_oxygens_on_Si": 0.47, "share_of_its_oxygens_on_Hf": 0.6}}, "Si_O_Si_bridges": 44, "oxygens_on_one_Si": 8, "O_O_bonds": 0}, "structure_from_the_learned_potentials": {"cell_angstrom": [10.5, 10.5, 27.0], "elements": "Si O Si O O Si Si O Si O O O O Si O Si O O O O Si O Si O O Si Si Si O O O O Si O O Si O O O Si O O O Si O Si O O O O O O O Si Si O O O O O O O Si Si Si O Si O O Si O O O Hf O O O Hf Hf O Hf O O O O O O O O O O Hf O O O Hf O O O Hf O O O O O Hf O O O Hf O Hf O Hf Hf O Hf O O O O O Hf Hf O Hf Hf O O O Hf O Hf Hf O O Hf O O O Hf O Hf Hf Mg O Mg Mg O O Mg O", "tags": "00001100011011111111101000011110101011010100110101001100111000000000110012211121221212212221111111212211222122122122121112221111221221122122211111111111", "positions_angstrom": [[4.75, 7.036, 8.518], [2.42, 5.132, 5.772], [0.911, 1.338, 6.037], [9.968, 1.146, 5.268], [8.412, 0.582, 11.881], [7.271, 5.593, 9.2], [4.015, 5.354, 6.149], [6.361, 6.863, 8.728], [9.177, 10.267, 5.701], [0.713, 7.848, 13.868], [5.801, 0.4, 11.591], [8.077, 5.046, 7.87], [10.454, 2.222, 11.982], [4.304, 0.472, 10.879], [6.423, 4.522, 9.973], [0.561, 8.461, 12.398], [2.457, 4.0, 10.504], [0.408, 10.096, 12.095], [4.552, 0.799, 9.309], [2.136, 8.78, 9.22], [1.411, 4.555, 9.358], [4.184, 5.686, 7.758], [2.97, 8.3, 10.524], [8.884, 2.545, 7.982], [4.571, 6.675, 5.361], [6.017, 2.934, 6.124], [1.333, 4.062, 6.365], [7.245, 0.054, 10.876], [1.842, 7.837, 11.583], [7.685, 9.017, 10.508], [3.766, 9.501, 11.192], [9.097, 10.41, 7.341], [9.894, 3.807, 11.535], [2.568, 8.235, 5.38], [3.135, 1.482, 11.324], [8.727, 3.839, 7.009], [9.635, 7.81, 11.913], [7.138, 0.994, 9.539], [7.56, 3.459, 5.92], [8.868, 7.856, 10.473], [10.188, 4.301, 6.372], [4.428, 3.404, 12.248], [1.618, 2.688, 5.531], [0.97, 7.788, 8.733], [1.317, 6.195, 9.079], [9.973, 0.758, 11.411], [4.386, 8.223, 7.457], [8.35, 3.578, 11.905], [6.209, 0.022, 7.376], [9.945, 0.766, 9.791], [0.701, 8.116, 7.198], [10.209, 9.089, 5.18], [10.455, 4.076, 10.01], [2.878, 3.042, 11.78], [6.171, 10.5, 5.746], [0.667, 1.459, 7.636], [10.053, 8.208, 9.426], [2.06, 3.084, 13.137], [4.038, 7.211, 9.975], [5.818, 1.536, 5.285], [7.659, 10.104, 5.17], [1.819, 3.884, 7.887], [4.148, 8.184, 5.835], [5.887, 1.155, 8.486], [1.2, 8.951, 5.894], [4.926, 4.071, 5.732], [9.696, 1.158, 8.226], [5.078, 9.391, 5.245], [10.484, 4.922, 12.549], [4.735, 3.178, 13.906], [1.77, 10.483, 5.906], [5.759, 2.565, 7.695], [6.536, 6.152, 16.217], [4.434, 2.619, 21.405], [0.433, 9.623, 19.817], [4.37, 4.079, 17.361], [8.996, 4.444, 14.822], [5.492, 9.642, 17.646], [7.099, 7.869, 20.302], [1.724, 0.92, 18.166], [4.436, 6.118, 21.404], [3.29, 0.87, 21.827], [7.236, 2.675, 16.321], [5.732, 7.868, 21.775], [6.839, 9.73, 16.009], [0.435, 6.121, 19.817], [5.684, 9.622, 19.818], [8.329, 6.373, 10.201], [0.48, 4.369, 21.772], [8.209, 2.619, 20.014], [8.212, 6.12, 20.012], [2.842, 4.547, 16.061], [6.821, 7.952, 18.096], [9.274, 9.326, 16.606], [1.628, 2.574, 15.966], [5.182, 6.233, 17.716], [4.188, 1.898, 14.79], [1.636, 9.882, 16.103], [8.54, 4.37, 21.825], [10.13, 6.107, 14.125], [5.681, 2.621, 19.818], [3.292, 7.87, 21.826], [9.052, 6.492, 17.09], [1.25, 7.852, 17.981], [0.43, 2.618, 19.814], [9.685, 2.618, 21.401], [3.289, 4.37, 21.83], [4.155, 9.627, 16.079], [5.731, 4.368, 21.774], [9.688, 9.618, 21.405], [6.924, 0.816, 18.148], [9.684, 6.118, 21.402], [0.483, 0.87, 21.774], [8.009, 4.679, 16.529], [1.848, 4.37, 20.301], [2.962, 9.62, 20.015], [3.124, 0.824, 16.174], [5.684, 6.119, 19.817], [9.712, 1.09, 17.636], [4.083, 4.491, 14.581], [0.955, 5.601, 15.728], [8.542, 0.871, 21.829], [4.436, 9.62, 21.404], [7.098, 0.87, 20.303], [6.791, 4.422, 18.237], [0.412, 9.79, 17.634], [7.834, 7.905, 16.176], [9.287, 1.541, 14.783], [2.959, 2.62, 20.016], [2.962, 6.118, 20.015], [5.755, 2.634, 17.746], [5.732, 0.871, 21.776], [1.848, 0.869, 20.3], [0.355, 5.966, 17.666], [1.688, 4.386, 18.113], [8.21, 9.62, 20.021], [1.85, 7.87, 20.3], [4.414, 1.094, 17.668], [8.541, 7.867, 21.828], [0.482, 7.871, 21.773], [7.098, 4.37, 20.3], [9.653, 4.111, 17.622], [8.235, 0.753, 16.313], [0.516, 2.626, 17.711], [6.409, 3.78, 11.682], [4.308, 8.032, 18.09], [2.872, 8.201, 16.632], [8.179, 2.913, 13.844], [3.455, 6.338, 16.544], [6.324, 3.225, 13.689], [0.593, 2.331, 14.12], [8.522, 7.182, 14.5]]}, "structure_after_r2SCAN": {"cell_angstrom": [10.5, 10.5, 27.0], "elements": "Si O Si O O Si Si O Si O O O O Si O Si O O O O Si O Si O O Si Si Si O O O O Si O O Si O O O Si O O O Si O Si O O O O O O O Si Si O O O O O O O Si Si Si O Si O O Si O O O Hf O O O Hf Hf O Hf O O O O O O O O O O Hf O O O Hf O O O Hf O O O O O Hf O O O Hf O Hf O Hf Hf O Hf O O O O O Hf Hf O Hf Hf O O O Hf O Hf Hf O O Hf O O O Hf O Hf Hf Mg O Mg Mg O O Mg O", "tags": "00001100011011111111101000011110101011010100110101001100111000000000110012211121221212212221111111212211222122122122121112221111221221122122211111111111", "positions_angstrom": [[4.75, 7.036, 8.518], [2.42, 5.132, 5.772], [0.911, 1.338, 6.037], [9.968, 1.146, 5.268], [8.458, 0.726, 11.876], [7.3, 5.622, 9.181], [4.015, 5.354, 6.149], [6.361, 6.863, 8.728], [9.177, 10.267, 5.701], [0.91, 8.347, 13.812], [5.872, 0.366, 11.616], [8.077, 5.046, 7.87], [10.476, 2.425, 11.897], [4.399, 0.508, 10.9], [6.431, 4.532, 9.893], [0.712, 8.737, 12.295], [2.502, 4.04, 10.476], [0.484, 10.298, 11.933], [4.573, 0.779, 9.316], [2.145, 8.814, 9.164], [1.453, 4.6, 9.343], [4.184, 5.686, 7.758], [3.006, 8.38, 10.46], [8.884, 2.545, 7.982], [4.571, 6.675, 5.361], [6.017, 2.934, 6.124], [1.333, 4.062, 6.365], [7.316, 0.115, 10.894], [1.87, 7.915, 11.507], [7.788, 9.067, 10.605], [3.743, 9.584, 11.181], [9.097, 10.41, 7.341], [9.932, 4.001, 11.562], [2.568, 8.235, 5.38], [3.393, 1.634, 11.387], [8.727, 3.839, 7.009], [9.799, 7.853, 11.943], [7.154, 0.993, 9.528], [7.56, 3.459, 5.92], [8.919, 7.884, 10.518], [10.188, 4.301, 6.372], [4.501, 3.767, 12.244], [1.618, 2.688, 5.531], [0.97, 7.788, 8.733], [1.396, 6.23, 9.047], [9.991, 0.966, 11.381], [4.386, 8.223, 7.457], [8.377, 3.906, 11.936], [6.209, 0.022, 7.376], [9.931, 0.835, 9.78], [0.701, 8.116, 7.198], [10.209, 9.089, 5.18], [10.479, 4.284, 10.042], [3.02, 3.164, 11.774], [6.171, 10.5, 5.746], [0.667, 1.459, 7.636], [10.08, 8.212, 9.456], [2.229, 3.124, 13.136], [4.069, 7.265, 9.974], [5.818, 1.536, 5.285], [7.659, 10.104, 5.17], [1.819, 3.884, 7.887], [4.148, 8.184, 5.835], [5.887, 1.155, 8.486], [1.2, 8.951, 5.894], [4.926, 4.071, 5.732], [9.696, 1.158, 8.226], [5.078, 9.391, 5.245], [10.584, 4.959, 12.729], [4.748, 4.091, 13.863], [1.77, 10.483, 5.906], [5.759, 2.565, 7.695], [6.607, 7.139, 16.088], [4.544, 3.608, 21.239], [0.544, 10.612, 19.651], [4.439, 5.094, 17.201], [8.94, 5.334, 14.796], [5.568, 10.6, 17.49], [7.21, 8.858, 20.136], [1.827, 1.902, 17.993], [4.546, 7.106, 21.238], [3.401, 1.858, 21.661], [7.32, 3.634, 16.196], [5.843, 8.856, 21.609], [6.914, 10.66, 15.858], [0.546, 7.11, 19.651], [5.794, 10.61, 19.652], [8.317, 6.422, 10.249], [0.591, 5.358, 21.606], [8.32, 3.608, 19.848], [8.322, 7.108, 19.846], [2.885, 5.493, 15.904], [6.917, 8.936, 17.948], [9.35, 10.275, 16.504], [1.686, 3.544, 15.853], [5.227, 7.197, 17.554], [4.442, 3.013, 15.066], [1.688, 10.849, 15.942], [8.65, 5.358, 21.659], [10.135, 6.726, 13.95], [5.791, 3.609, 19.652], [3.402, 8.859, 21.66], [9.114, 7.478, 17.055], [1.348, 8.818, 17.804], [0.541, 3.607, 19.648], [9.796, 3.607, 21.235], [3.4, 5.359, 21.664], [4.217, 10.64, 15.938], [5.842, 5.357, 21.608], [9.798, 10.607, 21.239], [7.002, 1.788, 17.992], [9.795, 7.107, 21.236], [0.594, 1.859, 21.608], [8.075, 5.682, 16.519], [1.959, 5.358, 20.135], [3.072, 10.609, 19.849], [3.154, 1.8, 16.15], [5.794, 7.108, 19.651], [9.808, 2.047, 17.531], [3.877, 5.379, 14.242], [0.95, 6.388, 15.61], [8.652, 1.86, 21.663], [4.546, 10.608, 21.238], [7.209, 1.858, 20.137], [6.81, 5.374, 18.092], [0.5, 10.752, 17.482], [7.936, 8.849, 16.028], [9.318, 2.432, 14.723], [3.069, 3.609, 19.85], [3.073, 7.107, 19.849], [5.769, 3.581, 17.534], [5.842, 1.86, 21.61], [1.958, 1.857, 20.134], [0.441, 6.944, 17.516], [1.78, 5.362, 17.97], [8.321, 10.608, 19.855], [1.961, 8.858, 20.134], [4.475, 2.01, 17.643], [8.652, 8.855, 21.662], [0.593, 8.859, 21.607], [7.208, 5.358, 20.134], [9.72, 5.101, 17.566], [8.3, 1.666, 16.248], [0.569, 3.612, 17.57], [6.457, 4.166, 11.681], [4.378, 8.988, 17.905], [2.956, 9.167, 16.396], [8.128, 3.804, 13.947], [3.521, 7.3, 16.316], [6.317, 4.317, 13.659], [0.59, 3.141, 14.02], [8.711, 8.002, 14.447]]}, "run_times": ["melt and quench of 2 cells with the learned potential PET-MAD, 64 runs (152 atoms): 2,771 to 5,399 s each on 4 vCPUs (AMD EPYC, Intel Xeon).", "r²SCAN relaxation, 128 runs (152 atoms): 72 to 537 s each on 16 vCPUs (AMD EPYC, Intel Xeon).", "HSE06 single point, 4 runs (152 atoms): 340 to 747 s each on 16 vCPUs (AMD EPYC, Intel Xeon)."]}